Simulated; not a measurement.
{"formula": "C22H16N2", "space_group": "P-1", "property": "electric field gradients and quadrupole couplings", "method": {"name": "r²SCAN+rVV10", "program": "dft", "known_error": "In our tests on 74 crystals, 83 quadrupole couplings of various elements lay typically 10% from the measured ones, and within 25% four times in five, though small ones can be far off."}, "notes": ["The gradients are for atoms at rest. Vzz is the tensor's principal value of largest size. A coupling is the size of eQVzz/h, for the isotope's tabulated quadrupole moment Q (Stone, IAEA, INDC(NDS)-0833, 2021). A site's number counts its element's sites in the structure's order.", "Our tests had no ²H, and no ¹⁴N in a molecule. Where water or a CH₃, NH₃ or NH₄ group turns, a measured coupling is an average, and can be far smaller.", "The remaining notes are on the crystal's structure and ground state.", "In a crystal of molecules, the gap in r²SCAN+rVV10 was typically 35 to 45% narrower than by G₀W₀ in our tests."], "caution": "Some of these results are doubtful; see the notes after them.", "values": {"sites": {"C1": {"Vzz_1e21_V_per_m2": 2.9, "asymmetry": 0.47}, "C2": {"Vzz_1e21_V_per_m2": 2.82, "asymmetry": 0.16}, "C3": {"Vzz_1e21_V_per_m2": 3.48, "asymmetry": 0.24}, "C4": {"Vzz_1e21_V_per_m2": 2.07, "asymmetry": 0.9}, "C5": {"Vzz_1e21_V_per_m2": 2.86, "asymmetry": 0.21}, "C6": {"Vzz_1e21_V_per_m2": 3.09, "asymmetry": 0.55}, "C7": {"Vzz_1e21_V_per_m2": 3.0, "asymmetry": 0.19}, "C8": {"Vzz_1e21_V_per_m2": -2.43, "asymmetry": 0.06}, "C9": {"Vzz_1e21_V_per_m2": 2.79, "asymmetry": 0.12}, "C10": {"Vzz_1e21_V_per_m2": -2.99, "asymmetry": 0.08}, "C11": {"Vzz_1e21_V_per_m2": 3.02, "asymmetry": 0.6}, "H1": {"Vzz_1e21_V_per_m2": 2.84, "asymmetry": 0.07, "isotope": "2H", "quadrupole_coupling_size_MHz": 0.196, "highest_NQR_line_MHz": 0.151}, "H2": {"Vzz_1e21_V_per_m2": 2.8, "asymmetry": 0.08, "isotope": "2H", "quadrupole_coupling_size_MHz": 0.194, "highest_NQR_line_MHz": 0.149}, "H3": {"Vzz_1e21_V_per_m2": 2.8, "asymmetry": 0.08, "isotope": "2H", "quadrupole_coupling_size_MHz": 0.193, "highest_NQR_line_MHz": 0.149}, "H4": {"Vzz_1e21_V_per_m2": 2.89, "asymmetry": 0.06, "isotope": "2H", "quadrupole_coupling_size_MHz": 0.199, "highest_NQR_line_MHz": 0.153}, "H5": {"Vzz_1e21_V_per_m2": 2.88, "asymmetry": 0.06, "isotope": "2H", "quadrupole_coupling_size_MHz": 0.199, "highest_NQR_line_MHz": 0.152}, "H6": {"Vzz_1e21_V_per_m2": 2.85, "asymmetry": 0.06, "isotope": "2H", "quadrupole_coupling_size_MHz": 0.197, "highest_NQR_line_MHz": 0.151}, "H7": {"Vzz_1e21_V_per_m2": 2.61, "asymmetry": 0.01, "isotope": "2H", "quadrupole_coupling_size_MHz": 0.18, "highest_NQR_line_MHz": 0.136}, "H8": {"Vzz_1e21_V_per_m2": 2.75, "asymmetry": 0.07, "isotope": "2H", "quadrupole_coupling_size_MHz": 0.19, "highest_NQR_line_MHz": 0.146}, "N": {"Vzz_1e21_V_per_m2": -9.27, "asymmetry": 0.29, "Vzz_axis": "at 58° to its shortest bond (to C)", "isotope": "14N", "quadrupole_coupling_size_MHz": 4.58, "highest_NQR_line_MHz": 3.76}}}, "structure": {"cell": {"a": 5.986, "b": 8.088, "c": 9.213, "alpha": 95.41, "beta": 108.49, "gamma": 107.43}, "sites": [["C", "2i", 0.0046, 0.0476, 0.4443], ["C", "2i", 0.0649, 0.7143, 0.693], ["C", "2i", 0.1186, 0.8232, 0.5901], ["C", "2i", 0.1284, 0.8884, 0.0634], ["C", "2i", 0.1349, 0.1676, 0.9868], ["C", "2i", 0.1809, 0.5899, 0.7245], ["C", "2i", 0.2609, 0.058, 0.0494], ["C", "2i", 0.2585, 0.7751, 0.1246], ["C", "2i", 0.2903, 0.7984, 0.5242], ["C", "2i", 0.37, 0.6787, 0.1767], ["C", "2i", 0.3975, 0.6718, 0.5639], ["H", "2i", 0.0685, 0.2749, 0.2534], ["H", "2i", 0.1117, 0.0305, 0.3719], ["H", "2i", 0.1376, 0.504, 0.8031], ["H", "2i", 0.2401, 0.2984, 0.9777], ["H", "2i", 0.3385, 0.8738, 0.4408], ["H", "2i", 0.4639, 0.1027, 0.0883], ["H", "2i", 0.4683, 0.5946, 0.2298], ["H", "2i", 0.5294, 0.6509, 0.5122], ["N", "2i", 0.3469, 0.5681, 0.6629]], "relaxed_in": "r²SCAN+rVV10", "starting_structure": "a measured one from the Crystallography Open Database"}, "ground_state": {"method": "r²SCAN+rVV10", "program": "dft", "energy_above_hull_meV_per_atom": 296, "magnetic_order": "none"}, "notes_on_the_results": {"notes": ["By Löwdin's projections, N's p orbital along the axis of Vzz holds 1.60 electrons, and the two across it 1.15 each on average. These counts move charge from anions to cations, so they compare only between sites with like neighbours, and to about 0.03 electron. In our tests such counts followed large changes of a gradient, but not always those of about 10%.", "Where the asymmetry is near 1, Vzz's sign and axis say little.", "The remaining notes are on the crystal's structure and ground state.", "Its volume ends 6% smaller than in the measured structure from which it began. The calculation leaves out thermal and zero-point expansion."]}, "run_times": {"this_property": ["r²SCAN+rVV10 single point with electric field gradients (40 atoms, 112 k-points): 15 s on 16 vCPUs (AMD EPYC).", "r²SCAN+rVV10 single point (40 atoms, 112 k-points): 27 s on 16 vCPUs (AMD EPYC).", "Together these used 11 vCPU-minutes."]}}